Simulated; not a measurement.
{"formula": "Ca4Fe3CrO10", "space_group": "P2_1/c", "property": "band gap and magnetic moments under pressure", "method": {"name": "r²SCAN+U (U = 2.5 eV on Fe and 1 eV on Cr), from cells of slightly less and more volume with the shape and atoms relaxed, at 0 K", "program": "dft", "known_error": "In our tests of r²SCAN on nine mostly stiff crystals without moments, the gap's dE/d ln V was on average 1.0 eV from the measured one and its dE/dP 7 meV per GPa, though a soft crystal's error per GPa can be many times that, and those tests say nothing of a magnet's slopes."}, "notes": ["The remaining notes are on the crystal's structure and ground state.", "In our tests on oxides, the gap in r²SCAN with a U missed measured ones by 0.5 eV on average, and was about as often too wide as too narrow.", "r²SCAN+U can choose the wrong magnetic order, or give one to a crystal that really has none."], "structure": {"cell": {"a": 5.587, "b": 5.425, "c": 15.642, "beta": 110.85}, "sites": [["Ca", "4e", 0.0845, 0.0262, 0.6076], ["Ca", "4e", 0.3711, 0.0256, 0.8927], ["Fe", "2a", 0, 0, 0], ["Fe", "4e", 0.3164, 0.5547, 0.7516], ["Cr", "2d", 0.5, 0, 0.5], ["O", "4e", 0.0641, 0.0298, 0.1423], ["O", "4e", 0.2497, 0.7299, 0.0179], ["O", "4e", 0.2874, 0.2319, 0.0178], ["O", "4e", 0.2917, 0.0253, 0.3637], ["O", "4e", 0.3762, 0.5977, 0.2499]], "relaxed_in": "r²SCAN+U (U = 2.5 eV on Fe and 1 eV on Cr)", "starting_structure": "a calculated one from the Materials Project"}, "values": {"gap_slope_with_pressure_meV_per_GPa": -16.9, "gap_slope_with_log_volume_eV": 2.37, "least_direct_gap_slope_with_log_volume_eV": 2.37, "log_moment_slope_with_log_volume": 0.13, "hydrostatic_bulk_modulus_GPa": 140}, "ground_state": {"method": "r²SCAN+U", "program": "dft", "energy_above_hull_meV_per_atom": 9, "band_gap_eV": 1.79, "magnetic_order": "antiferromagnetic"}, "notes_on_the_results": {"notes": ["With 2% less and more volume (steps of 0.02 in ln V), and the shape and atoms relaxed, in the same magnetic order, the pressure changes by +2.92 and −2.69 GPa, which is a bulk modulus of 140 GPa. Each 1% of volume changes a by 0.27%, b by 0.39% and c by 0.34%, and the angles too.", "The r²SCAN+U gap changes by −48 meV when squeezed and by +47 meV when stretched, so dE/d ln V is 2.37 eV and dE/dP is −16.9 meV per GPa.", "The gap stays direct, so the least direct gap has nearly the same slope.", "The integral of the spin density's size, which is 0.92 μB per atom, changes by −0.27% when squeezed and by +0.26% when stretched, so d ln m/d ln V is 0.13."]}, "run_times": {"this_property": ["r²SCAN+U relaxation in a fixed cell, 7 runs (36 atoms, 100 k-points, spin-polarised): from 82 s (2 steps) to 3.9 min (4 steps) on 16 vCPUs (Intel Xeon), summing to 19 min.", "r²SCAN+U single point with band energies, 3 runs (36 atoms, 100 k-points, spin-polarised): from 2.1 min (bands at 75 k-points) to 2.7 min (bands at 69 k-points) on 16 vCPUs (Intel Xeon), summing to 7.5 min.", "Together these used 7.0 vCPU-hours."]}}